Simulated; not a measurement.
{"material": "AlN with Mg on 25% of the cation sites and Si on 25% of the cation sites, stress-free", "wanted": "its permittivity, stiffness and piezoelectric constants", "series": ["AlN with 12 Mg on cation sites and 12 X on cation sites, in a cell of 48 formula units, stress-free: the element X changes", "AlN with n Mg on cation sites and n Si on cation sites, in a cell of 48 formula units, stress-free: the number n changes", "AlN with 12 X on cation sites and 12 Si on cation sites, in a cell of 48 formula units, stress-free: the element X changes"], "method": "Plane-wave PAW DFT in our DFT code, at 0 K, in a neutral periodic cell of 48 formula units, Al24Mg12Si12N48, with a smooth cutoff centred at 570 eV (510 in HSE06). Structures were searched with the learned potential PET-MAD, and relaxed on the forces of r²SCAN+rVV10. The cations are in one fixed quasi-random arrangement. The cell's a and c are relaxed, and it keeps its hexagonal shape. Values in r²SCAN, PBEsol, LDA and HSE06 are each relaxed again in that functional, on its own lattice. Gaps are between the last filled and the first empty level on four k-points that include Γ, after a search for lower electronic states. Optical permittivities and Born charges are by perturbation theory, on k-points that our DFT code refines. The ions' harmonic response, the stiffness and the Berry phases are by finite differences on the k-point (¼, ¼, ¼), and in HSE06 on those four points.", "definitions": "Permittivities are relative and at fixed strain, stiffnesses are at fixed field, and piezoelectric constants are the proper ones. All are those of one domain, with no part from moving walls, hopping defects or a change of phase. Axis 3 is c, from a cation to the anion that it bonds along c, and the tensors are averaged about it. d33f = e33/C33 and e31f = e31 − e33·C13/C33 are a clamped film's, kt² = e33²/(e33² + ε₀·ε33·C33), and the sound speed is the longitudinal one at open circuit. The effective polar frequency is that at which one vibration with all the Born charges' strength would give the ions' part of the permittivity. The shifts are means along axis 3, for a field or a strain along it, and linearity is tested only there. Coordinations are Hoppe's effective ones.", "known_errors": ["Mean errors of r²SCAN+rVV10 against measurements at room temperature, with marks that were set beforehand: undoped wurtzites' stiffness, 5% on 15 values (mark 10%); undoped wurtzites' piezoelectric constants, 17% on 6 values (mark 20%); undoped wurtzites' static permittivity, 8% on 5 values (mark 15%); AlScN's stiffness, 5% on 14 values (mark 10%) and 8% on 6 changes with doping (mark 50%); AlScN's piezoelectric constants e, 10% on 11 values (mark 20%) and 22% on 2 changes with doping (mark 50%); AlScN's piezoelectric constants d, 13% on 7 values (mark 30%); d33 in wurtzite alloys other than AlScN, 57% on 4 values (mark 30%), which misses; their gain in d33, 37% on 6 changes with doping (mark 50%); AlN alloys' coupling, 36% on 7 values (mark 30%) and 65% on 2 changes with doping (mark 50%), which misses; AlN alloys' sound speed, 6% on 5 values (mark 7%) and 20% on 3 changes with doping (mark 50%); AlN alloys' static permittivity, 19% on 8 values (mark 20%); wurtzites' optical permittivity, 12% on 11 values (mark 10%) and 37% on 5 changes with doping (mark 50%), which misses.", "For AlN and its alloys alone, the sizes were off by these amounts: static permittivity −35 to +15% (9 values); constants e −13 to +24% (14 values); constants d −22 to +28% (9 values); coupling −4 to +94% (7 values); stiffness −16 to +14% (19 values); optical permittivity −6 to −3% (3 values).", "Most alloys' measured values are films' or resonators', and laboratories differ by up to about half, so that error may not all be the method's. Strained films, GaN's piezoelectric constants and hosts other than AlN, GaN and ZnO weren't checked against measurements.", "Against denser k-meshes, in three alloys, the semilocal permittivities, stiffnesses and e33 moved by 0.2% at most, and the shears' e by under 2%.", "In 8 polar cells VASP, along our DFT code's patterns of shifts, differed on average by 12.6% in the ions' part of ε33, 1.2% in e33 and 0.3% in C33.", "In 12 nitride alloys, the standard deviation between two or three quasi-random arrangements was 0 to 8% in e33, 1 to 12% in d33f and 0 to 5% in ε33."], "phases": {"wurtzite": {"static_permittivity_33": {"r²SCAN+rVV10": 9.44, "r²SCAN": 9.47, "PBEsol": 10.13, "LDA": 9.85, "HSE06": 9.41}, "static_permittivity_11": {"r²SCAN+rVV10": 8.25, "r²SCAN": 8.28, "PBEsol": 8.81, "LDA": 8.57, "HSE06": 8.21}, "optical_permittivity_33": {"r²SCAN+rVV10": 4.42, "r²SCAN": 4.4, "PBEsol": 4.83, "LDA": 4.73, "HSE06": 4.31}, "optical_permittivity_11": {"r²SCAN+rVV10": 4.25, "r²SCAN": 4.24, "PBEsol": 4.63, "LDA": 4.53, "HSE06": 4.16}, "e33_C_per_m2": {"r²SCAN+rVV10": 1.48, "r²SCAN": 1.42, "PBEsol": 1.54, "LDA": 1.61, "HSE06": 1.48}, "e31_C_per_m2": {"r²SCAN+rVV10": -0.56, "r²SCAN": -0.53, "PBEsol": -0.59, "LDA": -0.62, "HSE06": -0.55}, "e15_C_per_m2": {"r²SCAN+rVV10": -0.28, "r²SCAN": -0.26, "PBEsol": -0.31, "LDA": -0.34, "HSE06": -0.29}, "d33_pm_per_V": {"r²SCAN+rVV10": 5.9, "r²SCAN": 5.7, "PBEsol": 6.8, "LDA": 6.9, "HSE06": 6.0}, "d31_pm_per_V": {"r²SCAN+rVV10": -2.4, "r²SCAN": -2.3, "PBEsol": -2.8, "LDA": -2.8, "HSE06": -2.4}, "d15_pm_per_V": {"r²SCAN+rVV10": -2.6, "r²SCAN": -2.4, "PBEsol": -3.1, "LDA": -3.2, "HSE06": -2.6}, "d33f_pm_per_V": {"r²SCAN+rVV10": 4.39, "r²SCAN": 4.25, "PBEsol": 4.96, "LDA": 4.94, "HSE06": 4.43}, "e31f_C_per_m2": {"r²SCAN+rVV10": -1.02, "r²SCAN": -0.97, "PBEsol": -1.1, "LDA": -1.16, "HSE06": -1.02}, "thickness_coupling_kt2_percent": {"r²SCAN+rVV10": 7.2, "r²SCAN": 6.7, "PBEsol": 7.8, "LDA": 8.4, "HSE06": 7.3}, "C33_GPa": {"r²SCAN+rVV10": 336, "r²SCAN": 335, "PBEsol": 310, "LDA": 326, "HSE06": 335}, "C11_GPa": {"r²SCAN+rVV10": 359, "r²SCAN": 357, "PBEsol": 332, "LDA": 350, "HSE06": 359}, "C12_GPa": {"r²SCAN+rVV10": 131, "r²SCAN": 128, "PBEsol": 126, "LDA": 134, "HSE06": 130}, "C13_GPa": {"r²SCAN+rVV10": 106, "r²SCAN": 103, "PBEsol": 104, "LDA": 110, "HSE06": 107}, "C44_GPa": {"r²SCAN+rVV10": 111, "r²SCAN": 111, "PBEsol": 101, "LDA": 105, "HSE06": 111}, "sound_speed_along_c_km_per_s": {"r²SCAN+rVV10": 10.63, "r²SCAN": 10.62, "PBEsol": 10.3, "LDA": 10.45, "HSE06": 10.62}, "gap_eV": {"r²SCAN+rVV10": 3.37, "r²SCAN": 3.37, "PBEsol": 2.74, "LDA": 2.98, "HSE06": 4.19}, "lattice_constants_A": {"r²SCAN+rVV10": [3.124, 4.98], "r²SCAN": [3.128, 4.987], "PBEsol": [3.134, 4.992], "LDA": [3.108, 4.951], "HSE06": [3.125, 4.977]}, "what_explains_them_in_r²SCAN+rVV10": {"c_over_a": 1.594, "mean_u": 0.3824, "least_and_most_buckling_of_a_column_A": [0.42, 0.75], "volume_per_cation_site_A3": 21.04, "density_g_per_cm3": 3.203, "by_element": {"Al": {"coordination": 3.9, "bond_A": 1.885, "bader_charge_e": 2.5, "born_charge_11_33_e": [2.57, 2.71], "shift_against_N_pm_per_MV_per_cm": 0.23, "shift_against_N_pm_per_percent_of_strain": 0.92}, "Mg": {"coordination": 3.9, "bond_A": 2.035, "bader_charge_e": 1.7, "born_charge_11_33_e": [1.84, 1.99], "shift_against_N_pm_per_MV_per_cm": 0.26, "shift_against_N_pm_per_percent_of_strain": 1.52}, "Si": {"coordination": 3.7, "bond_A": 1.758, "bader_charge_e": 3.14, "born_charge_11_33_e": [3.08, 3.14], "shift_against_N_pm_per_MV_per_cm": 0.18, "shift_against_N_pm_per_percent_of_strain": 0.54}, "N": {"coordination": 3.5, "bond_A": 1.859, "bader_charge_e": -2.46, "born_charge_11_33_e": [-2.51, -2.64]}}, "largest_shear_stress_that_the_held_shape_leaves_GPa": 0.5, "effective_polar_frequency_11_33_per_cm": [641, 599], "ions'_part_of_the_permittivity_33": {"linear": 5.03, "between fields of ±1 MV/cm": 5.02}, "with_the_ions_clamped": {"e33_C_per_m2": -0.42, "C33_GPa": 461}, "ions'_part_of_e33_C_per_m2": {"linear": 1.89, "between strains of ±0.5%": 1.89}}, "second_code": {"method": "VASP 6.6.1, in r²SCAN+rVV10 at 600 eV on a shifted 2×2×2 k-mesh, from its own forces, stresses and Berry phases at our DFT code's structure, with the ions free only along our DFT code's patterns of shifts", "ions'_part_of_the_permittivity_33": {"our DFT code": 5.03, "VASP": 4.93}, "e33_C_per_m2": {"our DFT code": 1.48, "VASP": 1.5}, "C33_GPa": {"our DFT code": 336, "VASP": 338}}}}, "changes": {"from": "AlN, stress-free", "the wurtzite phase's static permittivity along c": {"r²SCAN+rVV10": 0.29, "r²SCAN": 0.3, "PBEsol": 0.34, "LDA": 0.32, "HSE06": 0.26, "methods_agree_on_the_sign": "yes"}, "the wurtzite phase's e33, in C/m²": {"r²SCAN+rVV10": -0.03, "r²SCAN": -0.04, "PBEsol": -0.05, "LDA": -0.03, "HSE06": -0.05, "methods_agree_on_the_sign": "yes"}, "the wurtzite phase's d33 with its plane clamped, in pm/V": {"r²SCAN+rVV10": 0.47, "r²SCAN": 0.44, "PBEsol": 0.48, "LDA": 0.51, "HSE06": 0.41, "methods_agree_on_the_sign": "yes"}, "the wurtzite phase's thickness coupling kt², in %": {"r²SCAN+rVV10": 0.4, "r²SCAN": 0.3, "PBEsol": 0.2, "LDA": 0.5, "HSE06": 0.2, "methods_agree_on_the_sign": "yes"}, "the wurtzite phase's C33, in GPa": {"r²SCAN+rVV10": -48, "r²SCAN": -49, "PBEsol": -44, "LDA": -45, "HSE06": -46, "methods_agree_on_the_sign": "yes"}}, "r²SCAN+rVV10_structure_of_the_wurtzite_phase": {"cell_A": [[9.372, 0.0, 0.0], [0.0, 10.822, 0.0], [0.0, 0.0, 9.96]], "fractional_positions": {"Al": "0.9963 0.9944 0.0005; 0.1715 0.2489 0.0014; 0.9984 0.0004 0.5008; 0.1678 0.2501 0.5031; 0.9986 0.1674 0.7490; 0.1614 0.4149 0.7465; 0.9940 0.6656 0.2477; 0.0037 0.5019 0.5039; 0.0010 0.6650 0.7502; 0.3315 0.1640 0.2480; 0.4990 0.4177 0.2514; 0.4963 0.2499 0.5011; 0.5022 0.9240 0.2510; 0.5036 0.9131 0.7514; 0.8348 0.2523 0.9973; 0.6673 0.9996 0.5006; 0.8372 0.2482 0.5019; 0.6672 0.1689 0.7502; 0.8337 0.4183 0.7483; 0.6663 0.4991 0.0015; 0.8290 0.9208 0.2558; 0.6644 0.5000 0.5032; 0.8343 0.7558 0.5020; 0.6671 0.6682 0.7489", "Mg": "0.0025 0.1637 0.2452; 0.1686 0.4161 0.2481; 0.1655 0.9162 0.2411; 0.1641 0.9125 0.7505; 0.3365 0.9978 0.9912; 0.3311 0.9989 0.5022; 0.3398 0.1669 0.7472; 0.5051 0.4131 0.7513; 0.3328 0.4971 0.0004; 0.3338 0.6702 0.7454; 0.6689 0.0025 0.9982; 0.8300 0.7526 0.9955", "Si": "0.0006 0.4971 0.9990; 0.1724 0.7454 0.0047; 0.1551 0.7540 0.5039; 0.5046 0.2529 0.0014; 0.4967 0.7466 0.9960; 0.3350 0.6605 0.2493; 0.3301 0.4942 0.5081; 0.5038 0.7539 0.4998; 0.6659 0.1704 0.2519; 0.8291 0.4192 0.2502; 0.6654 0.6673 0.2530; 0.8358 0.9223 0.7508", "N": "0.9815 0.9898 0.1828; 0.1776 0.2476 0.1836; 0.0004 0.1674 0.4499; 0.1732 0.4270 0.4519; 0.9809 0.0022 0.6892; 0.1556 0.2540 0.6905; 0.0002 0.1656 0.9427; 0.1461 0.4171 0.9415; 0.9759 0.4995 0.1804; 0.1753 0.7245 0.1860; 0.0031 0.6679 0.4384; 0.1520 0.8999 0.4478; 0.9947 0.5019 0.6901; 0.1532 0.7382 0.6716; 0.0202 0.6538 0.9472; 0.1532 0.8939 0.9589; 0.3465 0.0016 0.1987; 0.5138 0.2501 0.1904; 0.3335 0.1795 0.4359; 0.4918 0.4260 0.4438; 0.3450 0.9896 0.7039; 0.5178 0.2454 0.6781; 0.3497 0.1859 0.9524; 0.5134 0.4065 0.9601; 0.3481 0.5128 0.2039; 0.5026 0.7399 0.1898; 0.3352 0.6704 0.4376; 0.5139 0.8999 0.4374; 0.3260 0.4951 0.6788; 0.5149 0.7503 0.6700; 0.3339 0.6807 0.9530; 0.5106 0.8913 0.9399; 0.6676 0.0151 0.2061; 0.8113 0.2669 0.1922; 0.6677 0.1706 0.4294; 0.8342 0.4210 0.4281; 0.6772 0.9965 0.6931; 0.8324 0.2540 0.6918; 0.6620 0.1829 0.9417; 0.8411 0.4269 0.9434; 0.6739 0.5082 0.2020; 0.8164 0.7460 0.2058; 0.6560 0.6683 0.4326; 0.8307 0.9169 0.4439; 0.6819 0.5100 0.6852; 0.8341 0.7593 0.6960; 0.6430 0.6596 0.9400; 0.8404 0.9209 0.9204"}}, "run_times": ["one phase's search with PET-MAD, and its r²SCAN+rVV10 relaxations in our DFT code, 2 runs (96 atoms): 132 to 220 s each on 8 vCPUs (AMD EPYC).", "r²SCAN+rVV10 relaxations and responses to fields and strains, for 1 phase, in our DFT code (96 atoms): 827 s on 16 vCPUs (AMD EPYC).", "the phases relaxed again in r²SCAN, in our DFT code, with steps from PET-MAD (96 atoms): 43 s on 8 vCPUs (AMD EPYC).", "r²SCAN relaxations and responses to fields and strains, for 1 phase, in our DFT code (96 atoms): 429 s on 16 vCPUs (AMD EPYC).", "the phases relaxed again in PBEsol, in our DFT code, with steps from PET-MAD (96 atoms): 39 s on 8 vCPUs (AMD EPYC).", "PBEsol relaxations and responses to fields and strains, for 1 phase, in our DFT code (96 atoms): 771 s on 16 vCPUs (Intel Xeon).", "the phases relaxed again in LDA, in our DFT code, with steps from PET-MAD (96 atoms): 51 s on 8 vCPUs (AMD EPYC).", "LDA relaxations and responses to fields and strains, for 1 phase, in our DFT code (96 atoms): 344 s on 16 vCPUs (AMD EPYC).", "HSE06 relaxations and responses to fields and strains, for 1 phase, in our DFT code (96 atoms): 121 s on one H200."]}